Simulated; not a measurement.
{"formula": "Hf3AgC", "space_group": "Cmcm", "property": "plasma frequency and Fermi velocity", "method": {"name": "r²SCAN", "program": "The DFT code and BoltzTraP2 26.3.1", "known_error": "In our tests on 28 metals, its plasma frequencies missed the measured ones by 13% in the median and were mostly too high, most of all in the magnets Fe and FeSn, at 1.7 and 2.6 times the measured."}, "notes": ["BoltzTraP2 interpolated the bands from 220 irreducible k-points. The sums over the Fermi surface are at 300 K, without spin–orbit coupling. The plasma frequency is Drude's, unscreened. All electrons are taken to have one mean free path λ, which isn't calculated. Correlations that make electrons heavier are left out."], "values": {"plasma_frequency_eV": 2.99, "rms_fermi_velocity_1e5_m_per_s": 3.45, "resistivity_times_mean_free_path_1e-16_ohm_m2": 19.7, "lowest_plasma_frequency_eV": 2.38, "highest_plasma_frequency_eV": 3.51, "resistivity_times_mean_free_path_along_best_axis_1e-16_ohm_m2": 14.9, "resistivity_times_mean_free_path_along_worst_axis_1e-16_ohm_m2": 29.7}, "structure": {"cell": {"a": 3.326, "b": 11.731, "c": 8.982}, "sites": [["Hf", "4c", 0, 0.047, 0.25], ["Hf", "8f", 0, 0.3752, 0.0511], ["Ag", "4c", 0, 0.7474, 0.25], ["C", "4a", 0, 0, 0]], "relaxed_in": "r²SCAN", "starting_structure": "a calculated one from the Alexandria database"}, "ground_state": {"method": "r²SCAN", "program": "dft", "energy_above_hull_meV_per_atom": 36, "magnetic_order": "none"}, "notes_on_the_results": {"notes": ["The plasma frequency is 3.51 eV along a, 2.97 along c and 2.38 along b, with a root mean square of 2.99. On their own k-mesh, these sums have 0.50 states per eV and atom at the Fermi level.", "The resistivity times λ is 14.9 × 10⁻¹⁶ Ω m² along a, 19.5 along c and 29.7 along b, with a harmonic mean of 19.7."]}, "run_times": {"this_property": ["r²SCAN single point with band energies, 3 runs (10 atoms, 288 k-points): from 7 s (bands at 88 k-points) to 17 s (bands at 320 k-points) on 16 vCPUs (AMD EPYC), summing to 39 s.", "BoltzTraP2, band interpolation and Boltzmann transport, 2 runs (10 atoms, 7 bands): 3 s (88 irreducible k-points) and 3 s (220 irreducible k-points) on 4 vCPUs (Intel Xeon).", "Together these used 11 vCPU-minutes."]}}